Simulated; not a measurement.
{"title": "On bare rutile TiO₂(110), MoF₆ hands one F to one Ti atom, while the rest of it bonds to an O atom", "sort": "barrier of a ligand's transfer to an oxide", "process": "A model of a step in thermal atomic layer etching. Materials and reagents are varied systematically, so this pair needn't be a known or workable etch.", "equation": "O* + MoF₆ → O–MoF₅* + F*", "notation": "A star marks what is bound to the surface. Each gas is the one written molecule, though some would condense or form dimers, as those of Al and Ga do strongly.", "surface": "bare rutile TiO₂(110). The reacting atom is one of the top Ti atoms, chosen for its low coordination. It starts with 5 O as neighbours. Only paths that hand the ligand to that atom were searched.", "series": [{"series": "On oxides, MoF₆ hands one F to a metal atom, while the rest of it bonds to an O atom", "what_changes": "the surface", "here": "bare rutile TiO₂(110)"}, {"series": "On the (110) face of a rutile dioxide, MoF₆ hands one F to a metal atom, while the rest of it bonds to an O atom", "what_changes": "the compound", "here": "TiO₂"}, {"series": "On bare rutile TiO₂(110), a reagent hands one F to one Ti atom, while the rest of it bonds to an O atom", "what_changes": "the reagent", "here": "MoF₆"}], "method": {"slab": "The slab was cut from the bulk crystal, with 3 trilayers, of which the lowest is held. Its back has split water, which stands in for the crystal below. For this record DFT relaxed all but the 54 held atoms of the slab's 126 (Ti₃₆H₁₂O₇₈), in a periodic cell of 10.97 by 10.97 Å at 72° (1.15 nm²) that is 27.5 Å high.", "dft": "Plane-wave PAW DFT, with a cutoff of 570 eV (around which the plane waves fade out), the Γ point alone, Gaussian smearing of 0.02 eV and a dipole correction. Each gas is one molecule in a box, at the same cutoff. Structures were converged on r²SCAN+rVV10's own forces, to 0.03 eV/Å unless a doubt says otherwise, by our optimiser, in which a learned potential only chooses the next point. Each energy is then a single point with a search for lower electronic states, magnetic ones included. The values in HSE06-D3(BJ), rev-vdW-DF2 and RPBE are such single points on r²SCAN+rVV10's structures, and not those methods' own minima or saddles. RPBE has no dispersion term, so can put a state that dispersion binds, as it does a large adsorbed molecule, far too high.", "search": "Paths were searched with the potential PET-MAD (PET-MAD-S 1.6, learned from r²SCAN without spin), with D3(BJ) added. From 48 choices of reacting atoms it relaxed 224 poses with the bonds half made, tried to climb from 32 of them to saddles, and drove the bonds from 20 other starts, and found 13 paths, repeats included. The choices were of these sorts: Mo goes to a bridging O that isn't bonded to that Ti atom; Mo goes to a bridging O of the same Ti atom. 3 of the lowest paths were then tried in DFT. The record gives one that runs downhill from the gas if there is one, and otherwise the lowest, preferring those without side reactions. Each saddle has a negative curvature in DFT, and was followed down on both sides. A lower path, or another reaction altogether, may exist. Any barrier between the gas and the path's start wasn't searched for in DFT.", "zero_point_terms": "They are harmonic, from the vibrations of 16 atoms at and around the reacting bonds, with all the others held.", "warnings": "The optimiser's points go through the program's interface for dynamics, which can warn of a trajectory's energy whenever the search jumps to an unrelated structure. A real change of electronic state at a given structure shows against its single point, and is then listed as a doubt."}, "known_errors": ["This sort of step hasn't been checked against measurements on surfaces.", "A search with twice the effort and another seed led DFT to a highest saddle or a product over 0.1 eV lower in 8 of 28 repeated cases (by up to 1.19 eV), and to another sort of outcome in 3. On bare oxides alone, it found a lower one in 4 of 7. A finer k-mesh changed 14 cases' energies by 0.003 eV on average (0.4% of their mean size), and by at most 0.01.", "Molecules and crystals passed our check of the changes between like cases, against measured or tabulated enthalpies, which include the vibrations that these energies lack. r²SCAN+rVV10's mean errors, with their shares of the enthalpies' mean size, were 0.17 eV (5%) for 19 sublimations of halides, 0.10 eV (9%) for 13 gaseous dimers and adducts, 0.31 eV (33%) for 9 gas reactions that each exchange two to four F for Cl (half of it from InF₃ alone) and 0.33 eV (35%) for 4 reactions that form gaseous acetylacetonates. In the first two groups its values mostly lie above the enthalpies. On r²SCAN+rVV10's structures the four shares were 4, 8, 50 and 52% in HSE06-D3(BJ); 11, 10, 39 and 46% in rev-vdW-DF2; 43, 42, 41 and 53% in RPBE; 4, 5, 35 and 24% in ωB97M-V.", "Energies are electronic ones, extrapolated to no smearing, with no zero-point, thermal or entropy terms and no spin–orbit coupling. They hold for this slab and coverage, and the slab's size wasn't varied for this case.", "Products in which the halogen has also taken the site of one of the surface's O weren't sought, so the series leave out the few that turned up. "], "doubts": ["Some of these results are doubtful; see the notes after them."], "reacting_bonds": {"site_and_mechanism": "Mo goes to a bridging O that isn't bonded to that Ti atom", "bonds_to_form": ["F129–Ti98", "Mo127–O122"], "bonds_to_break": ["Mo127–F129"]}, "outcome": "One saddle was found on the path.", "values": [{"quantity": "barrier", "definition": "The energy of the saddle less that of the path's start.", "eV": {"r²SCAN+rVV10": 0.43, "HSE06-D3(BJ)": 0.39, "rev-vdW-DF2": 0.47, "RPBE": 0.41}, "agreement": "The slab's 3 methods with dispersion span 0.08 eV, or 19% of r²SCAN+rVV10's value.", "zero_point_term_to_add_eV": {"r²SCAN+rVV10": 0.01}}, {"quantity": "saddle's energy from the gas", "definition": "The energy of the saddle less that of the reactants apart. It's negative where the saddle lies below the gas's level.", "eV": {"r²SCAN+rVV10": -0.4, "HSE06-D3(BJ)": -0.43, "rev-vdW-DF2": -0.11, "RPBE": 0.75}, "agreement": "The slab's 3 methods with dispersion agree on the sign, and span 0.32 eV, or 80% of r²SCAN+rVV10's value. RPBE, without dispersion, has the opposite sign to r²SCAN+rVV10.", "zero_point_term_to_add_eV": {"r²SCAN+rVV10": 0.03}}, {"quantity": "reverse barrier", "definition": "The energy of the saddle less that of the path's end.", "eV": {"r²SCAN+rVV10": 1.39, "HSE06-D3(BJ)": 1.52, "rev-vdW-DF2": 1.4, "RPBE": 1.34}, "agreement": "The slab's 3 methods with dispersion span 0.13 eV, or 9% of r²SCAN+rVV10's value.", "zero_point_term_to_add_eV": {"r²SCAN+rVV10": 0.02}}, {"quantity": "largest rise", "definition": "Each method's own largest rise from one state to a later one, between the reactants and the products, among the states that it calculated. In r²SCAN+rVV10 it's from the path's start to the saddle.", "eV": {"r²SCAN+rVV10": 0.43, "HSE06-D3(BJ)": 0.39, "rev-vdW-DF2": 0.47, "RPBE": 0.75}, "agreement": "The slab's 3 methods with dispersion span 0.08 eV, or 19% of r²SCAN+rVV10's value.", "zero_point_term_to_add_eV": {"r²SCAN+rVV10": 0.01}}, {"quantity": "adsorption energy", "definition": "The energy of the path's start less that of the reactants apart. It's negative where the gas binds, before it reacts. Only places near the reacting sites were searched.", "eV": {"r²SCAN+rVV10": -0.83, "HSE06-D3(BJ)": -0.82, "rev-vdW-DF2": -0.57, "RPBE": 0.34}, "agreement": "The slab's 3 methods with dispersion agree on the sign, and span 0.26 eV, or 31% of r²SCAN+rVV10's value. RPBE, without dispersion, has the opposite sign to r²SCAN+rVV10.", "zero_point_term_to_add_eV": {"r²SCAN+rVV10": 0.02}}, {"quantity": "reaction energy", "definition": "The energy of the path's end less that of the reactants apart. It's negative where the step releases energy. The product is the minimum in which this path ends, and may not be the lowest.", "eV": {"r²SCAN+rVV10": -1.8, "HSE06-D3(BJ)": -1.95, "rev-vdW-DF2": -1.51, "RPBE": -0.59}, "agreement": "The slab's 3 methods with dispersion agree on the sign, and span 0.44 eV, or 24% of r²SCAN+rVV10's value. RPBE, without dispersion, has the same sign as r²SCAN+rVV10.", "zero_point_term_to_add_eV": {"r²SCAN+rVV10": 0.01}}, {"quantity": "reaction energy to the lowest product found", "definition": "The same equation's energy, to the lowest product of a separate search over sites and conformers, which a learned potential proposed and DFT relaxed. No path to that product was calculated. This case's series take this value. Its route or site: Mo goes to a bridging O that isn't bonded to that Ti atom. In it Ti98 is bonded to F130, O119, O118, O110, O109 and O86; O125 is bonded to Mo127, Ti107 and Ti106; Mo127 is bonded to O125, F129, F131, F132, F133 and F128; F130 is bonded to Ti98.", "eV": {"r²SCAN+rVV10": -2.12, "HSE06-D3(BJ)": -2.26, "rev-vdW-DF2": -1.76, "RPBE": -0.66}, "agreement": "The slab's 3 methods with dispersion agree on the sign, and span 0.50 eV, or 24% of r²SCAN+rVV10's value. RPBE, without dispersion, has the same sign as r²SCAN+rVV10."}], "rate_constants": {"about": "log₁₀ of rates in s⁻¹ over one saddle at one site, by harmonic transition-state theory. Each takes its method's energies, and r²SCAN+rVV10's quantum vibrations of the atoms that the zero-point terms cover, with those under 50 cm⁻¹ raised to that. The spread is that of the methods with dispersion. It isn't the whole error, since tunnelling, other paths, anharmonic motion and the other atoms' entropy are left out. None is given where a barrier is too low for the theory, or from a molecule that the method binds by under 3kT. They haven't been checked against measurements, and aren't rates of growth or etching.", "tables": [{"of": "From the gas over the saddle. It's for a free site and an ideal gas at 1 Torr, and holds while adsorbed molecules mostly desorb again. None is given where they would mostly fill the site.", "rates": [{"celsius": 150, "log10_per_second": {"r²SCAN+rVV10": null, "HSE06-D3(BJ)": null, "rev-vdW-DF2": 1.3, "RPBE": -9.0}}, {"celsius": 250, "log10_per_second": {"r²SCAN+rVV10": 4.1, "HSE06-D3(BJ)": 4.3, "rev-vdW-DF2": 1.2, "RPBE": -7.1}, "spread_in_decades": 3.1}, {"celsius": 350, "log10_per_second": {"r²SCAN+rVV10": 3.6, "HSE06-D3(BJ)": 3.8, "rev-vdW-DF2": 1.2, "RPBE": -5.8}, "spread_in_decades": 2.6}]}, {"of": "From the path's start over the saddle. The molecule can desorb instead, so this doesn't rank gases by how readily they react.", "rates": [{"celsius": 150, "log10_per_second": {"r²SCAN+rVV10": 6.7, "HSE06-D3(BJ)": 7.1, "rev-vdW-DF2": 6.2, "RPBE": null}, "spread_in_decades": 0.9}, {"celsius": 250, "log10_per_second": {"r²SCAN+rVV10": 7.7, "HSE06-D3(BJ)": 8.0, "rev-vdW-DF2": 7.3, "RPBE": null}, "spread_in_decades": 0.7}, {"celsius": 350, "log10_per_second": {"r²SCAN+rVV10": 8.3, "HSE06-D3(BJ)": 8.6, "rev-vdW-DF2": 8.0, "RPBE": null}, "spread_in_decades": 0.6}]}, {"of": "Backwards from the path's end over the saddle.", "rates": [{"celsius": 150, "log10_per_second": {"r²SCAN+rVV10": -4.8, "HSE06-D3(BJ)": -6.3, "rev-vdW-DF2": -4.9, "RPBE": -4.2}, "spread_in_decades": 1.5}, {"celsius": 250, "log10_per_second": {"r²SCAN+rVV10": -1.6, "HSE06-D3(BJ)": -2.8, "rev-vdW-DF2": -1.7, "RPBE": -1.1}, "spread_in_decades": 1.2}, {"celsius": 350, "log10_per_second": {"r²SCAN+rVV10": 0.6, "HSE06-D3(BJ)": -0.5, "rev-vdW-DF2": 0.5, "RPBE": 1.0}, "spread_in_decades": 1.1}]}]}, "notes": ["HSE06-D3(BJ)'s values are less sure, since the program warned of the path's end (dispersion reference change).", "D3's coefficients for Mo switch near these structures, by a step of about 0.08 eV for each such atom, so HSE06-D3(BJ)'s values, and any that build on them, are less sure."], "states": {"about": "All of these are r²SCAN+rVV10's, unless a key names another method. An atom's number is its place in the cell, and a bonded neighbour is any atom within about 1.3 times the sum of the covalent radii, which at a saddle can be a mere contact. Energies count from the surface before the step, with any arriving gas far away. An imaginary wavenumber is from DFT's curvature along a direction that the optimiser's model gave, so its size is a lower limit. A slab's gap and edges are those of the whole thin slab at its k-points, surface states and underside included, so they aren't the material's own. Where a molecule has no bound empty level, its LUMO is a state of its box. The dipole is the whole cell's, and is positive where its positive end is on top. A bond is called parted once it's over a fifth longer than at first, so its atoms can still be bonded neighbours.", "in_order": [{"state": "the surface before the step", "is": "a minimum", "bonded_neighbours_Å": {"Ti98": "O86 1.79, O110 1.94, O109 1.94, O119 1.94, O118 1.94", "O122": "Ti104 1.82, Ti103 1.82"}, "bader_charges_e": {"Ti98": 2.33, "O122": -1.04}, "gap_eV": {"r²SCAN+rVV10": 2.27, "HSE06-D3(BJ)": 3.43}, "band_edges_from_the_vacuum_eV": {"r²SCAN+rVV10": {"highest_filled": -7.53, "lowest_empty": -5.25}, "HSE06-D3(BJ)": {"highest_filled": -8.27, "lowest_empty": -4.84}}, "dipole_e_Å": -0.51}, {"state": "the arriving gas", "is": "a molecule of MoF₆", "lengths_Å": {"Mo127–F129": 1.83}, "bonded_neighbours_Å": {"Mo127": "F130 1.83, F133 1.83, F132 1.83, F128 1.83, F131 1.83, F129 1.83", "F129": "Mo127 1.83"}, "bader_charges_e": {"Mo127": 3.25, "F129": -0.54}, "homo_lumo_gap_eV": {"r²SCAN+rVV10": 4.87, "HSE06-D3(BJ)": 6.23}}, {"state": "the path's start", "is": "a minimum", "energy_eV": -0.83, "lengths_Å": {"F129–Ti98": 2.38, "Mo127–O122": 4.23, "Mo127–F129": 1.87}, "bonded_neighbours_Å": {"Ti98": "O86 1.81, O109 1.94, O118 1.94, O110 1.94, O119 1.95, F129 2.38", "O122": "Ti103 1.82, Ti104 1.82", "Mo127": "F133 1.81, F130 1.81, F128 1.81, F131 1.81, F129 1.87, F132 1.87", "F129": "Mo127 1.87, Ti98 2.38"}, "bader_charges_e": {"Ti98": 2.35, "O122": -1.05, "Mo127": 3.23, "F129": -0.61, "sum over the atoms from the gas": -0.04}, "gap_eV": {"r²SCAN+rVV10": 0.08, "HSE06-D3(BJ)": 0.86}, "dipole_e_Å": -0.11, "other_bonds_since_the_reactants": "Ti97–F132 formed"}, {"state": "the saddle", "is": "a saddle", "energy_eV": -0.4, "lengths_Å": {"F129–Ti98": 2.22, "Mo127–O122": 3.0, "Mo127–F129": 1.91}, "angles_deg": {"Mo127–F129–Ti98": 150, "F129–Mo127–O122": 66}, "imaginary_wavenumber_per_cm": 35, "bonded_neighbours_Å": {"Ti98": "O86 1.83, O109 1.93, O110 1.94, O118 1.96, O119 1.96, F129 2.22", "O122": "Ti104 1.85, Ti103 1.85", "Mo127": "F131 1.82, F130 1.82, F128 1.83, F132 1.83, F133 1.83, F129 1.91", "F129": "Mo127 1.91, Ti98 2.22"}, "bader_charges_e": {"Ti98": 2.36, "O122": -1.09, "Mo127": 3.21, "F129": -0.65, "sum over the atoms from the gas": -0.05}, "gap_eV": {"r²SCAN+rVV10": 0.79, "HSE06-D3(BJ)": 1.69}, "dipole_e_Å": -0.37}, {"state": "the path's end", "is": "a minimum", "energy_eV": -1.8, "lengths_Å": {"F129–Ti98": 1.75, "Mo127–O122": 1.84, "Mo127–F129": 3.78}, "bonded_neighbours_Å": {"Ti98": "F129 1.75, O119 1.95, O118 1.96, O110 1.96, O109 1.96, O86 2.27", "O122": "Mo127 1.84, Ti103 2.12, Ti104 2.12", "Mo127": "F132 1.83, F131 1.83, F133 1.85, F128 1.85, F130 1.85, O122 1.84", "F129": "Ti98 1.75"}, "bader_charges_e": {"Ti98": 2.4, "O122": -1.12, "Mo127": 3.18, "F129": -0.59, "sum over the atoms from the gas": -0.25}, "gap_eV": {"r²SCAN+rVV10": 2.25, "HSE06-D3(BJ)": 3.3}, "dipole_e_Å": -1.09, "other_bonds_since_the_reactants": "O86–Ti98 parted"}]}, "structures": {"about": "Positions in Å of the reacting groups and the atoms that hold them, with the vacuum along +z. The minima and saddles are r²SCAN+rVV10's. The slab is periodic in its plane, so two bonded atoms may be printed a cell apart.", "the path's start": "O86 2.41 1.74 12.85; Ti97 0.02 -0.01 14.66; Ti98 2.40 1.73 14.66; Ti103 -0.71 3.48 15.00; Ti104 1.67 5.22 15.01; O109 0.48 1.85 14.90; O110 2.88 3.60 14.94; O118 1.94 -0.13 14.89; O119 4.33 1.62 14.94; O122 0.50 4.32 16.08; Mo127 1.19 0.84 18.37; F128 0.10 0.03 19.58; F129 2.24 1.62 17.04; F130 0.12 2.31 18.34; F131 2.22 1.58 19.67; F132 0.16 0.09 17.00; F133 2.27 -0.62 18.32", "the saddle": "O86 2.40 1.73 12.86; Ti97 0.01 -0.01 14.63; Ti98 2.37 1.77 14.69; Ti103 -0.74 3.49 14.97; Ti104 1.67 5.23 15.00; O109 0.44 1.85 14.84; O110 2.88 3.64 14.85; O118 1.91 -0.11 14.97; O119 4.31 1.64 14.95; O122 0.54 4.24 16.07; Mo127 1.17 2.50 18.44; F128 0.49 2.00 20.06; F129 2.22 2.09 16.89; F130 -0.26 3.63 18.52; F131 2.14 4.04 18.47; F132 0.12 1.24 17.64; F133 2.61 1.69 19.23", "the path's end": "O86 2.40 1.73 12.84; Ti97 0.03 -0.01 14.62; Ti98 2.41 1.72 15.12; Ti103 -0.82 3.38 14.82; Ti104 1.80 5.29 14.82; O109 0.46 1.85 14.92; O110 2.87 3.62 14.92; O118 1.91 -0.16 14.90; O119 4.35 1.63 14.90; O122 0.47 4.36 16.20; Mo127 0.28 4.62 18.01; F128 -1.54 4.94 17.81; F129 2.41 1.72 16.87; F130 0.52 6.45 17.81; F131 2.08 4.40 18.29; F132 -0.06 2.84 18.29; F133 0.07 4.91 19.82"}, "notes_on_the_results": {"doubts": ["Binding on this face swings with the number of layers. On the bare slab, split water is bound about 0.1 eV (8%) more strongly than the mean for six and seven layers, and NH₃ within 2% of it. The slab's highest filled level lies in its lower half, about 0.3 eV inside the upper half's gap.", "The program warned of the lowest product in HSE06-D3(BJ) (dispersion reference change).", "One of the potential's lowest adsorbed complexes reacted as DFT relaxed it, by this step or another, so there may be a way with no barrier.", "In the path's start the gap has closed, or nearly, so electrons have probably moved in a way that this functional and cell describe poorly."]}, "run_times": ["search for a molecule's low forms with the learned potential OrbMol-v2 (7 atoms): 17 s on 8 vCPUs (Intel Xeon).", "search for the step's paths with the learned potential PET-MAD and D3(BJ) (133 atoms): 3,810 s on 16 vCPUs (AMD EPYC).", "r²SCAN+rVV10 relaxation, with the learned potential PET-MAD choosing the steps, 9 runs (126 to 133 atoms): 59 to 203 s each on 16 vCPUs (AMD EPYC, Intel Xeon).", "r²SCAN+rVV10 single point, with a search for lower electronic states, 12 runs (126 to 133 atoms): 65 to 336 s each on 16 vCPUs (AMD EPYC, AMD EPYC 9755, Intel Xeon, Intel Xeon 6975P-C).", "r²SCAN+rVV10 relaxation of a molecule in the DFT code, with the learned potential PET-MAD choosing the steps (7 atoms): 23 s on 8 vCPUs (AMD EPYC).", "r²SCAN+rVV10 single point of a molecule in the DFT code, with a search for lower electronic states (7 atoms): 30 s on 8 vCPUs (AMD EPYC).", "r²SCAN+rVV10 search for saddles and their ends in the DFT code, with the learned potential PET-MAD choosing the steps (133 atoms): 2,468 s on 16 vCPUs (Intel Xeon).", "search for the lowest product with the learned potential PET-MAD and D3(BJ) (133 atoms): 398 s on 16 vCPUs (Intel Xeon).", "rev-vdW-DF2 single point, with a search for lower electronic states, 2 runs (126 to 133 atoms): 56 to 76 s each on 16 vCPUs (AMD EPYC, Intel Xeon).", "RPBE single point, with a search for lower electronic states, 2 runs (126 to 133 atoms): 35 to 50 s each on 16 vCPUs (AMD EPYC, Intel Xeon).", "HSE06-D3(BJ) single point, with a search for lower electronic states, 2 runs (126 to 133 atoms): 26 to 29 s each on one H100.", "ωB97M-V single point, with a search for lower electronic states (133 atoms): 39 s on one H100.", "rev-vdW-DF2 single point of a molecule in the DFT code, with a search for lower electronic states (7 atoms): 23 s on 8 vCPUs (Intel Xeon).", "RPBE single point of a molecule in the DFT code, with a search for lower electronic states (7 atoms): 14 s on 8 vCPUs (Intel Xeon).", "HSE06-D3(BJ) single point of a molecule in the DFT code, with a search for lower electronic states (7 atoms): 9 s on one H200.", "rev-vdW-DF2 single points on 3 structures in the DFT code, with a search for lower electronic states (133 atoms): 441 s on 16 vCPUs (Intel Xeon).", "RPBE single points on 3 structures in the DFT code, with a search for lower electronic states (133 atoms): 202 s on 16 vCPUs (Intel Xeon).", "HSE06-D3(BJ) single points on 3 structures in the DFT code, with a search for lower electronic states (133 atoms): 58 s on one H100.", "r²SCAN+rVV10 force constants by finite differences in the DFT code, 4 runs (126 to 133 atoms): 360 to 2,855 s each on 16 vCPUs (AMD EPYC, Intel Xeon, Intel Xeon 6975P-C).", "r²SCAN+rVV10 force constants by finite differences in the DFT code (7 atoms): 143 s on 8 vCPUs (AMD EPYC)."]}